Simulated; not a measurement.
{"formula": "NiMoO4", "space_group": "P2/c", "property": "barrier to an ion's migration", "of": {"ion": "O", "charge": -2, "mechanism": "vacancy", "path": "the easiest that leads in all three directions"}, "method": {"name": "r²SCAN+U (U = 2.4 eV on Ni and 2.7 eV on Mo) in a supercell, on paths from nudged elastic bands in the learned potential PET-OMat", "program": "The DFT code, with UPET 0.3.1 and ASE 3.30 for the paths"}, "notes": ["The barrier is the least energy, above the lowest form of one isolated vacancy, at which the hops that were found join into one network in three directions. The energy to make the vacancy, its binding to other defects, and zero-point motion are left out.", "The supercell has 96 atoms and repeats every 10.8 Å, with the crystal's lattice held. The vacancy is made by removing O²⁻, against a uniform background charge, so no polaron goes with it.", "The potential's own figures come from structures that the learned potential PET-OMat relaxed and DFT didn't. The potential was trained on PBE, and has no notion of charge.", "To the potential this lattice is squeezed, with a mean pressure of 4.7 GPa, which can shift its own values. PET-OMat learned the oxides and fluorides of Mo and Ni with a Hubbard U. PET-OMat takes no spins as input, and learned mostly from parallel ones.", "An element's sites are numbered in the order in which the structure lists them.", "The search follows a limited number of forms and hops, and can miss a lower path.", "Fixed settings of the search for hops, unless a run says otherwise: BFGS relaxes the defect's forms to 0.015 eV/Å or for 150 steps, whichever comes first. Each hop is first relaxed halfway along, in up to 5 of the roomiest ways past the atoms in between. Only hops that may bear on a barrier, and a few more, get a band, by one of those ways. Another way gets one only if its middle lies below that band's top, so a lower way can be missed. A band starts with 5 to 9 images between its ends, and has springs of 1 eV/Å² and the improved tangent. FIRE moves it to 0.3 eV/Å or for 25 steps, and then, with its top image climbing and looser limits for the others, to 0.04 eV/Å or for 80 steps. A band that passes a resting place is split there. A top image that hasn't settled is then moved on its own, by BFGS. A hop is given up if its ends relax to other places, if over 0.12 eV/Å is left on its top image, or if an atom jumps over 2.2 Å between images. In a larger cell BFGS relaxes each form and saddle to 0.01 eV/Å or for 110 steps, with a saddle kept from moving along its band. Any band still running 120 minutes into the search is stopped, and so is any relaxation at 180 minutes.", "Fixed settings of DFT's correction of a hop: it takes up to 10 quasi-Newton steps, which start from the potential's force constants and move no atom over 0.2 Å. They end once the next is predicted to change the energy by under 0.02 eV, or 0.06 after the last that is allowed, and that change is added. A saddle whose first forces reach 0.15 eV/Å (rms) is also tested by a step off it, if any step is left.", "The remaining notes are on the crystal's structure and ground state.", "In our tests on oxides of divalent Mn or Ni, the gap in r²SCAN with a U was mostly too narrow, by up to 1.8 eV.", "r²SCAN+U can choose the wrong magnetic order, or give one to a crystal that really has none."], "caution": "Some of these results are doubtful; see the notes after them.", "structure": {"cell": {"a": 4.603, "b": 5.687, "c": 4.871, "beta": 90.77}, "sites": [["Ni", "2e", 0, 0.1611, 0.25], ["Mo", "2f", 0.5, 0.6862, 0.25], ["O", "4g", 0.2425, 0.122, 0.9056], ["O", "4g", 0.2798, 0.3922, 0.4341]], "relaxed_in": "r²SCAN+U (U = 2.4 eV on Ni and 2.7 eV on Mo)", "starting_structure": "a calculated one from the Materials Project"}, "values": {"barrier_in_all_three_directions_eV": 2.45, "hops_calculated_in_DFT": [{"between": "O1 and O1", "length_Å": 2.8, "direction": "along ⟨012⟩", "saddle_above_the_lowest_form_eV": 2.32}, {"between": "O1 and O1", "length_Å": 2.68, "direction": "in the ac plane", "saddle_above_the_lowest_form_eV": 2.45}], "energy_above_the_lowest_form_eV": {"O2": 0.0, "O1": 0.27}, "neighbours_of_the_moving_ion": {"at_the_limiting_saddle": "1 Ni at 2.00 Å, 2 more Ni at 2.42 Å and 2 Mo at 2.44 Å", "nearest_other_atom_there": "O at 2.56 Å", "nearest_Ni_there_had_they_not_moved": "1.93 Å", "nearest_Ni_when_it_is_on_its_lattice_site": "2 at 2.04 to 2.09 Å"}, "by_the_learned_potential_alone": {"barrier_in_all_three_directions_without_size_correction_eV": 1.84, "energies_along_the_limiting_hop_without_size_correction_eV": [0.14, 0.48, 1.19, 1.84, 1.16, 0.44, 0.13], "limiting_hop_bows_by_Å": 0.3}}, "ground_state": {"method": "r²SCAN+U", "program": "dft", "energy_above_hull_meV_per_atom": 0, "magnetic_order": "antiferromagnetic"}, "notes_on_the_results": {"notes": ["As the potential relaxes it in this supercell, without DFT, the vacancy is lowest at O2. It is 0.10 eV higher at O1.", "The path also needs 2 other kinds of hop, with lower saddles, which this calculation left to the potential.", "The barrier isn't corrected for the strain between the defect and its periodic copies, which is often worth 0.1 eV. The potential's correction, from a cell of 288 atoms (13.3 Å), wasn't applied, since not every form and saddle could be followed into that cell.", "The supercell's net moment is 0.0 μB with the vacancy at rest, and 0.0 at the saddle. Each was started from one pattern of spins, and other states of the spins or orbitals, which weren't searched, could shift the barrier.", "On the potential's vacancy and saddle, r²SCAN+U found forces of 0.41 eV/Å (rms). Relaxing them in r²SCAN+U moved atoms by up to 0.15 Å. That took 1 step for the vacancy and 3 steps for the saddle.", "Of 21 candidate hops, the potential has a finished band for 14. With no correction for the cell's size, it has the limiting hop's top at 1.84 eV. The lowest hops that this calculation left to the potential are one from O2 to O2, of 2.45 Å, with its top at 0.33 eV; one from O2 to O1, of 2.77 Å, at 0.80 eV; one from O2 to O1, of 2.79 Å, at 1.04 eV. Those with no finished band include one from O2 to O2, of 2.93 Å, whose roughly relaxed middle lies at 2.43 eV.", "The easiest path, which crosses the crystal along c, takes 1.05 eV, by a calculation that rests partly on structures which only the potential relaxed.", "In the supercell the potential has 1.11 eV for the saddle that limits its own easiest path, and on the same structures, with no atom moved, a second potential, MACE-MPA-0, has 1.33 eV."]}, "run_times": {"this_property": ["The learned potential PET-OMat, relaxations and nudged elastic bands for a vacancy's hops, then single points of the smaller cell in MACE-MPA-0 (95 atoms, at least 14 paths, minima and saddles relaxed again with 287 atoms): 24 min on 16 vCPUs (AMD EPYC).", "The learned potential PET-OMat, finite-difference Hessian to precondition DFT's steps, 4 runs (95 atoms): 83 to 95 s each on 4 vCPUs (AMD EPYC), summing to 6.0 min.", "r²SCAN+U single point, 13 runs (95 atoms, 1 k-point, spin-polarised, charged cell): 27 to 57 s each on 16 vCPUs (AMD EPYC), summing to 8.1 min.", "Together these used 9.0 vCPU-hours."]}}